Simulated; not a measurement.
{"formula": "CsTlGa2I8", "space_group": "P-3", "property": "relaxed structure and formation energy", "method": {"name": "r²SCAN+rVV10", "program": "our DFT code"}, "notes": ["A learned potential took the relaxation's first steps, and DFT finished it. No distortion of lower symmetry was looked for, except any that an order of spins or orbitals brings, so the crystal may be unstable against one.", "The values with spin–orbit coupling rest on a further run, with no atom moved. All the others leave it out. In our tests on six compounds, our DFT code and VASP differed by 0.01 eV per atom on average in the coupling's effect on the formation energy.", "The hull is built from a list of measured and predicted phases of these elements, in the same method. Most of those were relaxed by a learned potential and then loosely by DFT, which in a few left the potential's cell as it was.", "Without spin–orbit coupling, which lowers free atoms of Tl, Pb, Bi and Po, the cohesive energy is too high.", "A label such as I1 counts that element's sites, in the structure's order.", "The formation energy is relative to bcc Cs, hcp Tl, α-Ga and solid I₂.", "Our list of phases has no other structure of this formula, so none was compared.", "Without spin–orbit coupling, the gap in r²SCAN+rVV10 of a halide of Tl or Pb is typically about 10% too narrow.", "With spin–orbit coupling a gap in r²SCAN+rVV10 is usually too narrow, so it needn't be nearer the real one than the gap without."], "values": {"formation_energy_eV_per_atom": -0.823, "energy_above_hull_meV_per_atom": 24, "cohesive_energy_eV_per_atom": 2.56, "band_gap_eV": 2.75, "gap_is_direct": false, "least_direct_gap_eV": 2.84, "density_g_per_cm3": 4.66, "volume_Å3_per_atom": 44.26, "magnetic_order": "none", "formation_energy_with_spin_orbit_eV_per_atom": -0.798, "band_gap_with_spin_orbit_eV": 2.54, "least_direct_gap_with_spin_orbit_eV": 2.64, "dimensions_of_bonding": 3, "is_polar": false, "nearest_neighbours_Å": {"Ga–I": 2.55, "Tl–I": 3.43, "Cs–I": 4.28}, "neighbours": {"Cs": "12 I (6 at 4.28 and 6 at 4.30 Å) [CsI₁₂ cuboctahedron]", "Tl": "6 I at 3.43 Å [TlI₆ octahedron, angles 83 to 97°]", "Ga": "4 I (1 at 2.55 and 3 at 2.56 Å) [GaI₄ tetrahedron]", "I1": "1 Ga at 2.55 Å and 3 Cs at 4.28 Å", "I2": "1 Ga at 2.56 Å, 1 Tl at 3.43 Å (Ga–I–Tl 121°) and 1 Cs at 4.30 Å"}, "lowest_mixture_of_other_formulas": [{"formula": "CsGaI4", "space_group": "P2_1/c", "share_of_atoms": 0.5, "formation_energy_eV_per_atom": -1.044, "structure_is_by_analogy": true}, {"formula": "TlGaI4", "space_group": "P2_1/c", "share_of_atoms": 0.5, "formation_energy_eV_per_atom": -0.649, "structure_is_from": "the Materials Project"}], "energy_above_that_mixture_meV_per_atom": 24}, "structure": {"cell": {"a": 7.404, "c": 11.186}, "sites": [["Cs", "1a", 0, 0, 0], ["Tl", "1b", 0, 0, 0.5], ["Ga", "2d", "1/3", "2/3", 0.2308], ["I", "2d", "1/3", "2/3", 0.0029], ["I", "6g", -0.0075, 0.3523, 0.3035]], "relaxed_in": "r²SCAN+rVV10", "before_relaxation": {"source": "a calculated one from the Alexandria database", "space_group": "P-3", "cell": {"a": 7.662, "c": 11.674}, "sites": [["Cs", "1a", 0, 0, 0], ["Tl", "1b", 0, 0, 0.5], ["Ga", "2d", "1/3", "2/3", 0.2334], ["I", "2d", "1/3", "2/3", 0.0128], ["I", "6g", 0.0035, 0.3532, 0.3033]]}}, "notes_on_the_results": {"notes": ["Through its 6 I, Tl shares corners with 6 Ga. Through its 4 I, Ga shares corners with 3 Tl. That count leaves out Cs.", "No moments survive from a start with parallel spins.", "The band gap is indirect, from a point near k = (0.13, 0, 0.5) to a point near k = (0.65, −0.29, 0.37). The least direct gap lies at A. Here k is in the reciprocal axes of the conventional cell."], "on_the_method": {"known_error": "On compounds with a large volume per atom in our tests, it missed measured formation enthalpies by 0.06 eV per atom and volumes by 1.7% on average. Its competing phases and elements may have used any of our builds. Put on one zero, their energies agreed within 0.13 meV per atom in nine of ten, but about one magnetic run in fifty ended in another state."}}, "run_times": {"relaxation_and_ground_state": ["The learned potential PET-MAD, first guess at the structure, which DFT may not use (12 atoms): 8 s on 4 vCPUs (AMD EPYC).", "Our DFT code, r²SCAN+rVV10 single point, 2 runs (12 atoms, 18 k-points): 10 s and 23 s (spin-polarised) on 4 vCPUs (Intel Xeon).", "Our DFT code, r²SCAN+rVV10 relaxation, 2 runs (12 atoms): 8 s (81 k-points, 2 steps) and 10 s (18 k-points, 7 steps) on 16 vCPUs (Intel Xeon).", "Our DFT code, r²SCAN+rVV10 single point with band energies, 2 runs (12 atoms, 18 k-points): 12 s (bands at 50 k-points) and 19 s (bands at 81 k-points) on 16 vCPUs (Intel Xeon).", "Our DFT code, r²SCAN+rVV10 single point with band energies, 2 runs (12 atoms, 18 k-points, bands at 19 k-points): 15 to 16 s each on 4 vCPUs (Intel Xeon).", "Our DFT code, r²SCAN+rVV10+SOC single point with band energies, 2 runs (12 atoms, 18 k-points): 12 s (bands at 10 k-points) and 17 s (with a search for the band edges over many further k-points) on 16 vCPUs (Intel Xeon).", "Together these used 26 vCPU-minutes."]}}